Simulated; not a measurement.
{"material": "amorphous SiO₂/largely crystalline HfO₂ with an oxide layer of 75% Ho and 25% U", "family": "dipole layers between amorphous silica and largely crystalline hafnia", "design": {"dopant": "U", "codopant": "Ho", "share": 75}, "added_cations_1e14_per_cm2": {"Ho": 5.44, "U": 1.81}, "method": "Learned potentials made this structure. NEP89 quenched the two films, and PET-MAD relaxed them, and then, with every mass set to 25 u, melted the middle of the stack at 5000 K, held it at 3200 K for 4.5 ps, cooled it to 1400 K in 9 ps and then to 100 K, and relaxed it. r²SCAN in our DFT code at 500 eV (PAW, Γ point, dipole correction) then relaxed it for up to 12 steps, towards 0.12 eV/Å. Atoms tagged 0 stayed where the potentials put them, and those tagged 2 moved as one body. The undoped stacks' and crystalline oxides' values were calculated beforehand in our DFT code, with the same PAW files. A threshold shift is the vacuum step of a blank, which is the same stack with a layer of HfO₂, less this stack's. The learned potential is poor for open 4f shells, so it melted Y in place of Ho, and only the DFT relaxation tells the two apart. There Ho is trivalent, with its 4f electrons held in the core, so their levels are left out of the gap.", "check_against_measurements": "This method missed its check: for six elements, differences between mean shifts were 0.32 V off, where 0.25 was allowed and predicting no change gives 0.44. That supports a large change's direction, and not its size. The other quantities are unchecked. No measured shift was compared for Ho. No measured shift was compared for U.", "limits": "There is no silicon channel, gate metal or fixed charge, and the layer was put at the interface by hand. The potentials have no explicit long-range electrostatics. PET-MAD's energies favour large dipoles more than r²SCAN's do, so it probably exaggerates differences between layers. The slab's free faces can set its gap. The melt's height is fixed by an assumed volume for each oxide, which the added thickness mostly repeats.", "note": "This is one small glass. Its step scatters from glass to glass by 0.6 to 1.2 V, depending on the layer, so only the mean of many is a prediction. A state's shares are as our DFT code divides it among the atoms, and another division would give other shares.", "caution": "Some of these results are doubtful; see the notes after them.", "zero_of_the_shifts": "The blank only adds HfO₂ to HfO₂, which should shift nothing, yet its vacuum step lies 0.26 ± 0.05 V from that of the stack with no layer, for an unknown cause. So the zero of these shifts is unsure by about that much, and those from the blank were mostly more negative than the measured ones. This layer's mean shift is negative from the blank and positive from the stack with no layer, so the calculation doesn't show which way it moves a threshold.", "threshold_shift_of_all_cells_V": {"mean": -0.225, "standard_error": 0.073, "cells": 126, "mean_from_the_stack_with_no_layer": 0.042}, "r2SCAN": {"vacuum_step_hafnia_less_silica_eV": -1.931, "slab_gap_eV": 1.962, "highest_filled_state_shares": {"Si": 0.02, "O": 0.91, "Hf": 0.0, "Ho": 0.02, "U": 0.05}, "lowest_empty_state_shares": {"Si": 0.0, "O": 0.1, "Hf": 0.0, "Ho": 0.0, "U": 0.9}, "threshold_shift_V": 0.326, "largest_force_left_eV_per_angstrom": 0.075, "dopants": {"Ho": {"effective_coordination_number": 5.71, "oxygen_bond_angstrom": 2.272, "share_of_its_oxygens_on_Si": 0.47, "share_of_its_oxygens_on_Hf": 0.5}, "U": {"effective_coordination_number": 3.71, "oxygen_bond_angstrom": 1.965, "share_of_its_oxygens_on_Si": 0.12, "share_of_its_oxygens_on_Hf": 0.25}}, "Si_O_Si_bridges": 40, "oxygens_on_one_Si": 16, "O_O_bonds": 0}, "structure_from_the_learned_potentials": {"cell_angstrom": [10.5, 10.5, 30.0], "elements": "Si Si O O Si O O Si O Si Si Si O O O O Si Si O O O O Si O O O O O Si O Si O O O O O Si O Si O Si O O O O O O O O O Si O Si Si Si Si O Si O O O O O Si Si O O O O O O Si O Hf O Hf O O O O O O O O O Hf O Hf Hf O O O O O O Hf Hf O Hf Hf O O O O O O Hf Hf O Hf Hf Hf O O Hf O Hf O O Hf O Hf O O Hf Hf O Hf O O O O O O Hf O O O O Hf O Hf O O O O Ho Ho O U O O O Ho O Ho O O O O O Ho Ho O U O O", "tags": "01100001000110100010110101011010010101101011100000010111000111101101010122212111112121121221121211112112222111212221222222221211222111221122111111111111111111111111111", "positions_angstrom": [[4.136, 7.156, 6.486], [4.448, 2.194, 17.114], [7.565, 1.953, 10.742], [8.192, 3.64, 8.805], [0.783, 10.255, 6.138], [3.46, 0.611, 9.17], [5.888, 6.121, 8.705], [5.214, 2.682, 12.612], [10.328, 5.417, 8.083], [1.398, 2.364, 6.632], [1.23, 7.497, 6.057], [9.395, 6.135, 14.454], [0.748, 9.786, 12.782], [1.045, 3.868, 6.208], [2.607, 2.671, 10.363], [9.166, 0.664, 9.003], [3.33, 0.616, 7.563], [4.938, 7.411, 9.102], [6.243, 3.816, 13.164], [4.761, 0.127, 7.024], [8.385, 2.322, 13.156], [1.101, 8.89, 15.614], [5.347, 4.935, 7.683], [3.04, 0.014, 11.551], [4.253, 4.158, 8.592], [9.676, 7.151, 13.274], [7.31, 9.97, 7.239], [3.277, 5.137, 11.039], [2.298, 9.4, 12.501], [4.71, 5.647, 6.367], [8.48, 3.224, 10.318], [0.608, 2.029, 8.013], [0.932, 1.259, 5.503], [0.993, 0.606, 10.196], [3.703, 7.352, 8.045], [4.973, 3.126, 11.052], [5.804, 9.42, 7.308], [4.027, 2.322, 13.595], [5.675, 8.448, 16.036], [8.168, 1.87, 6.858], [10.46, 1.54, 9.394], [9.794, 10.191, 6.735], [8.31, 10.232, 12.091], [6.08, 1.204, 12.684], [5.257, 6.956, 16.562], [0.265, 6.257, 5.614], [1.03, 7.616, 7.687], [5.348, 8.243, 6.24], [2.071, 10.156, 7.157], [5.714, 8.797, 8.811], [7.937, 3.423, 7.231], [10.04, 2.763, 10.351], [8.584, 0.428, 7.482], [2.549, 1.035, 10.398], [3.782, 3.824, 10.191], [2.785, 6.703, 10.861], [6.418, 3.913, 7.054], [10.377, 4.962, 6.521], [2.784, 7.264, 5.63], [4.232, 7.405, 10.528], [1.54, 6.502, 9.878], [4.164, 9.13, 16.128], [8.247, 4.366, 11.439], [0.256, 6.779, 8.852], [7.673, 1.165, 12.174], [6.239, 9.062, 14.675], [2.973, 2.084, 6.933], [9.722, 7.587, 9.762], [0.846, 8.879, 5.287], [2.297, 7.825, 11.999], [8.918, 4.305, 6.276], [7.845, 3.878, 12.957], [3.562, 0.332, 24.649], [10.182, 7.329, 23.185], [6.048, 2.08, 22.885], [8.72, 5.712, 20.508], [6.046, 5.579, 22.892], [7.568, 4.067, 20.354], [0.601, 0.55, 17.277], [0.237, 7.267, 17.451], [2.84, 6.271, 14.831], [2.55, 4.083, 19.929], [0.796, 9.078, 22.893], [9.743, 9.084, 19.009], [0.794, 5.58, 22.898], [0.85, 7.569, 19.362], [7.934, 5.935, 18.479], [2.269, 2.08, 24.277], [6.358, 0.301, 18.333], [8.81, 3.828, 24.654], [8.771, 2.085, 22.69], [5.513, 1.051, 16.543], [9.838, 0.365, 21.05], [3.524, 2.087, 22.693], [7.356, 0.165, 20.28], [10.181, 3.83, 23.182], [3.6, 2.165, 20.498], [8.442, 4.898, 13.999], [0.703, 3.604, 19.411], [8.312, 2.118, 20.522], [6.046, 9.079, 22.89], [7.53, 7.436, 20.52], [9.992, 3.78, 21.059], [3.522, 9.078, 22.696], [3.56, 3.829, 24.652], [8.768, 5.579, 22.697], [2.268, 5.578, 24.282], [3.652, 8.977, 20.482], [5.098, 9.311, 19.13], [8.574, 9.127, 20.681], [2.268, 9.078, 24.28], [0.453, 0.35, 19.247], [8.81, 0.332, 24.644], [8.809, 7.33, 24.655], [7.517, 9.078, 24.278], [10.387, 5.538, 19.245], [10.185, 0.33, 23.177], [6.369, 3.828, 24.703], [3.519, 5.579, 22.695], [7.519, 2.08, 24.274], [3.559, 7.329, 24.65], [4.934, 0.33, 23.179], [6.371, 0.332, 24.703], [1.119, 3.828, 24.709], [3.831, 5.52, 20.554], [7.517, 5.578, 24.28], [8.237, 3.894, 16.994], [6.69, 4.125, 18.324], [1.122, 0.331, 24.703], [1.119, 7.332, 24.713], [6.369, 7.33, 24.706], [1.732, 9.452, 19.923], [4.305, 0.342, 21.09], [2.835, 7.947, 18.209], [4.931, 3.829, 23.178], [8.771, 9.076, 22.695], [4.753, 3.716, 21.122], [4.816, 7.358, 21.016], [0.797, 2.081, 22.89], [4.932, 7.327, 23.179], [4.33, 1.651, 18.679], [9.642, 5.484, 17.178], [10.054, 7.41, 21.036], [1.678, 1.777, 19.959], [0.412, 3.729, 17.368], [5.208, 5.418, 19.099], [6.076, 7.34, 18.809], [9.332, 1.982, 16.691], [0.766, 2.059, 14.854], [1.055, 0.17, 15.041], [2.533, 5.407, 17.221], [8.705, 6.833, 15.789], [9.533, 0.062, 15.238], [9.114, 8.939, 16.682], [6.9, 2.212, 18.959], [2.001, 4.011, 15.658], [6.798, 8.843, 17.231], [2.977, 9.782, 13.921], [5.204, 3.609, 17.096], [3.08, 2.16, 16.287], [2.372, 6.932, 20.47], [9.66, 8.599, 11.733], [4.829, 0.291, 14.501], [0.102, 5.313, 15.253], [2.907, 7.211, 16.445], [8.194, 0.365, 17.529], [9.696, 2.101, 19.061]]}, "structure_after_r2SCAN": {"cell_angstrom": [10.5, 10.5, 30.0], "elements": "Si Si O O Si O O Si O Si Si Si O O O O Si Si O O O O Si O O O O O Si O Si O O O O O Si O Si O Si O O O O O O O O O Si O Si Si Si Si O Si O O O O O Si Si O O O O O O Si O Hf O Hf O O O O O O O O O Hf O Hf Hf O O O O O O Hf Hf O Hf Hf O O O O O O Hf Hf O Hf Hf Hf O O Hf O Hf O O Hf O Hf O O Hf Hf O Hf O O O O O O Hf O O O O Hf O Hf O O O O Ho Ho O U O O O Ho O Ho O O O O O Ho Ho O U O O", "tags": "01100001000110100010110101011010010101101011100000010111000111101101010122212111112121121221121211112112222111212221222222221211222111221122111111111111111111111111111", "positions_angstrom": [[4.136, 7.156, 6.486], [4.422, 1.985, 17.022], [7.556, 1.882, 10.704], [8.192, 3.64, 8.805], [0.783, 10.255, 6.138], [3.46, 0.611, 9.17], [5.888, 6.121, 8.705], [5.177, 2.528, 12.604], [10.328, 5.417, 8.083], [1.398, 2.364, 6.632], [1.23, 7.497, 6.057], [9.382, 6.014, 14.393], [0.767, 9.705, 12.765], [1.045, 3.868, 6.208], [2.578, 2.648, 10.358], [9.166, 0.664, 9.003], [3.33, 0.616, 7.563], [4.938, 7.411, 9.102], [6.176, 3.671, 13.191], [4.761, 0.127, 7.024], [8.357, 2.25, 13.129], [1.15, 8.723, 15.543], [5.347, 4.935, 7.683], [3.025, -0.039, 11.523], [4.253, 4.158, 8.592], [9.692, 7.05, 13.239], [7.31, 9.97, 7.239], [3.287, 5.089, 11.037], [2.317, 9.322, 12.459], [4.71, 5.647, 6.367], [8.454, 3.179, 10.307], [0.608, 2.029, 8.013], [0.932, 1.259, 5.503], [0.982, 0.586, 10.188], [3.703, 7.352, 8.045], [4.936, 3.028, 11.059], [5.804, 9.42, 7.308], [4.015, 2.086, 13.586], [5.761, 8.189, 15.968], [8.168, 1.87, 6.858], [10.458, 1.537, 9.393], [9.794, 10.191, 6.735], [8.34, 10.168, 12.067], [6.086, 1.071, 12.631], [5.315, 6.703, 16.498], [0.265, 6.257, 5.614], [1.03, 7.616, 7.687], [5.348, 8.243, 6.24], [2.071, 10.156, 7.157], [5.714, 8.797, 8.811], [7.937, 3.423, 7.231], [10.023, 2.748, 10.363], [8.584, 0.428, 7.482], [2.534, 1.009, 10.392], [3.78, 3.777, 10.184], [2.79, 6.645, 10.837], [6.418, 3.913, 7.054], [10.377, 4.962, 6.521], [2.784, 7.264, 5.63], [4.23, 7.374, 10.524], [1.552, 6.456, 9.848], [4.242, 8.862, 16.013], [8.143, 4.299, 11.429], [0.256, 6.779, 8.852], [7.68, 1.091, 12.129], [6.352, 8.826, 14.626], [2.973, 2.084, 6.933], [9.734, 7.584, 9.774], [0.846, 8.879, 5.287], [2.292, 7.752, 11.977], [8.918, 4.305, 6.276], [7.768, 3.792, 12.944], [3.57, 0.118, 24.552], [10.19, 7.115, 23.089], [6.056, 1.866, 22.789], [8.73, 5.503, 20.408], [6.053, 5.365, 22.796], [7.592, 3.858, 20.25], [0.58, 0.319, 17.198], [0.284, 7.065, 17.364], [2.873, 5.964, 14.768], [2.555, 3.867, 19.849], [0.804, 8.864, 22.796], [9.749, 8.882, 18.902], [0.802, 5.366, 22.802], [0.883, 7.356, 19.263], [7.94, 5.747, 18.402], [2.277, 1.866, 24.181], [6.371, 0.1, 18.223], [8.818, 3.614, 24.557], [8.779, 1.871, 22.593], [5.454, 0.822, 16.429], [9.861, 0.146, 20.957], [3.532, 1.873, 22.597], [7.393, -0.055, 20.15], [10.189, 3.616, 23.086], [3.607, 1.956, 20.408], [8.343, 4.846, 13.966], [0.718, 3.391, 19.303], [8.329, 1.913, 20.412], [6.054, 8.865, 22.794], [7.543, 7.228, 20.447], [10.013, 3.554, 20.955], [3.53, 8.864, 22.6], [3.568, 3.615, 24.555], [8.776, 5.365, 22.6], [2.276, 5.364, 24.186], [3.677, 8.773, 20.383], [5.116, 9.108, 19.035], [8.594, 8.907, 20.586], [2.275, 8.864, 24.184], [0.468, 0.137, 19.174], [8.818, 0.118, 24.547], [8.817, 7.115, 24.559], [7.524, 8.864, 24.182], [10.393, 5.324, 19.15], [10.192, 0.116, 23.08], [6.377, 3.614, 24.607], [3.527, 5.365, 22.599], [7.526, 1.866, 24.177], [3.567, 7.115, 24.554], [4.942, 0.116, 23.082], [6.379, 0.117, 24.607], [1.127, 3.614, 24.613], [3.844, 5.301, 20.452], [7.524, 5.364, 24.184], [8.26, 3.697, 16.914], [6.698, 3.919, 18.214], [1.129, 0.116, 24.607], [1.127, 7.118, 24.616], [6.376, 7.116, 24.609], [1.762, 9.235, 19.798], [4.324, 0.134, 20.997], [2.895, 7.686, 18.115], [4.939, 3.615, 23.082], [8.778, 8.862, 22.599], [4.768, 3.503, 21.025], [4.834, 7.146, 20.905], [0.804, 1.867, 22.794], [4.939, 7.113, 23.083], [4.35, 1.449, 18.592], [9.638, 5.3, 17.097], [10.071, 7.206, 20.937], [1.694, 1.566, 19.847], [0.418, 3.535, 17.265], [5.221, 5.213, 19.006], [6.096, 7.13, 18.763], [9.362, 1.812, 16.601], [0.694, 1.902, 14.862], [1.083, 0.015, 15.019], [2.529, 5.198, 17.147], [8.729, 6.701, 15.751], [9.58, -0.157, 15.136], [9.143, 8.767, 16.627], [6.915, 2.007, 18.86], [1.952, 3.817, 15.565], [6.846, 8.606, 17.193], [3.022, 9.649, 13.875], [5.226, 3.374, 16.991], [3.01, 1.993, 16.274], [2.383, 6.714, 20.384], [9.66, 8.533, 11.736], [4.935, 0.027, 14.4], [0.073, 5.138, 15.16], [2.959, 6.967, 16.342], [8.182, 0.19, 17.372], [9.704, 1.883, 18.944]]}, "notes_on_the_results": {"known_limit": "Where our DFT code holds a lanthanide's 4f shell in the core, it uses pslibrary's PAW files with an added f projector. That projector was set by agreement with VASP, so a repeat in VASP isn't wholly independent. "}, "run_times": ["melt and quench of 2 cells with the learned potential PET-MAD, 64 runs (167 atoms): 2,405 to 5,706 s each on 4 vCPUs (AMD EPYC, Intel Xeon).", "r²SCAN relaxation in our DFT code, 128 runs (167 atoms): 357 to 2,439 s each on 16 vCPUs (AMD EPYC, Intel Xeon).", "HSE06 single point in our DFT code, 4 runs (167 atoms): 671 to 1,507 s each on 16 vCPUs (AMD EPYC, Intel Xeon)."]}